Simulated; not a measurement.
{"formula": "Y3Mg3PdZn2", "space_group": "P-62m", "property": "relaxed structure and formation energy", "method": {"name": "r²SCAN", "program": "dft", "known_error": "On alloys and other crystals with few anions or none in our tests, it missed measured formation enthalpies by 0.05 eV per atom and volumes by 1.5% on average. Its competing phases and elements may have used any of our builds. Put on one zero, their energies agreed within 0.13 meV per atom in nine of ten, but about one magnetic run in fifty ended in another state."}, "notes": ["A learned potential took the relaxation's first steps, and DFT finished it. No distortion of lower symmetry was looked for, except any that an order of spins or orbitals brings, so the crystal may be unstable against one.", "The hull is built from a list of measured and predicted phases of these elements, in the same method. Most of those were relaxed by a learned potential and then loosely by DFT, which in a few left the potential's cell as it was.", "In our tests the cohesive energies of 22 transition metals missed by 0.4 eV per atom on average, and a compound carries its elements' errors in proportion.", "The states at the Fermi level are averaged over about 0.1 eV.", "Our list of phases has no other structure of this formula, so none was compared."], "values": {"formation_energy_eV_per_atom": -0.427, "energy_above_hull_meV_per_atom": 13, "cohesive_energy_eV_per_atom": 3.15, "band_gap_eV": 0.0, "states_at_fermi_level_per_eV_per_atom": 1.03, "unenhanced_sommerfeld_coefficient_mJ_per_K2_per_mol_of_atoms": 2.42, "density_g_per_cm3": 4.74, "volume_Å3_per_atom": 22.44, "magnetic_order": "none", "dimensions_of_bonding": 3, "is_polar": false, "nearest_neighbours_Å": {"Mg–Pd": 2.74, "Mg–Zn": 2.92, "Y–Pd": 3.07}, "neighbours": {"Y": "1 Pd at 3.07 Å, 4 Zn at 3.07 Å and 6 Mg (2 at 3.35 and 4 at 3.38 Å)", "Mg": "2 Pd at 2.74 Å, 2 Zn at 2.92 Å, 2 Mg at 3.12 Å and 6 Y (2 at 3.35 and 4 at 3.38 Å)", "Pd": "6 Mg at 2.74 Å and 3 Y at 3.07 Å", "Zn": "3 Mg at 2.92 Å and 6 Y at 3.07 Å"}, "shortest_distances_of_other_pairs_Å": {"Y–Y": 3.93}, "lowest_mixture_of_other_formulas": [{"formula": "YMgZn", "space_group": "P-62m", "share_of_atoms": 0.667, "formation_energy_eV_per_atom": -0.317, "structure_is_from": "the Materials Project"}, {"formula": "YMgPd", "space_group": "P-62m", "share_of_atoms": 0.333, "formation_energy_eV_per_atom": -0.688, "structure_is_from": "the Materials Project"}], "energy_above_that_mixture_meV_per_atom": 13}, "structure": {"cell": {"a": 7.505, "c": 4.141}, "sites": [["Y", "3f", 0.4094, 0, 0], ["Mg", "3g", 0.7601, 0, 0.5], ["Pd", "1a", 0, 0, 0], ["Zn", "2d", "1/3", "2/3", 0.5]], "relaxed_in": "r²SCAN", "before_relaxation": {"source": "a calculated one from the Open Quantum Materials Database", "space_group": "P-62m", "cell": {"a": 7.53, "c": 4.116}, "sites": [["Y", "3f", 0.4088, 0, 0], ["Mg", "3g", 0.7587, 0, 0.5], ["Pd", "1a", 0, 0, 0], ["Zn", "2d", "1/3", "2/3", 0.5]]}}, "notes_on_the_results": {"notes": ["The formation energy is relative to hcp Y (ferromagnetic in r²SCAN, unlike the real metal; the moments lower that metal by about 40 meV per Y atom), hcp Mg, fcc Pd (ferromagnetic in r²SCAN, unlike the real metal; the moments lower that metal by about 10 meV per Pd atom) and hcp Zn.", "The relaxed crystal is itself among the listed phases, one from OQMD.", "No lower state came from starting with parallel or opposed spins."]}, "run_times": {"relaxation_and_ground_state": ["The learned potential PET-MAD, first guess at the structure, which DFT may not use (9 atoms): 12 s on 4 vCPUs (Intel Xeon).", "r²SCAN single point, 12 runs (9 atoms): from 10 s (225 k-points, light settings) to 45 s (225 k-points, spin-polarised, light settings) on 4 vCPUs (AMD EPYC), summing to 3.9 min.", "r²SCAN single point, 8 runs (18 atoms, spin-polarised, light settings): from 10 s (5×5×5 k-mesh) to 46 s (162 k-points) on 16 vCPUs (AMD EPYC), summing to 3.3 min.", "r²SCAN relaxation (9 atoms, 225 k-points, 5 steps): 19 s on 4 vCPUs (AMD EPYC).", "r²SCAN single point with band energies (9 atoms, 270 k-points, bands at 120 k-points): 13 s on 16 vCPUs (AMD EPYC).", "Together these used 74 vCPU-minutes."]}}